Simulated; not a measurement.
{"formula": "La4Rh2Au", "space_group": "I-42d", "property": "electric field gradients and quadrupole couplings", "method": {"name": "r²SCAN", "program": "dft", "known_error": "These runs use's own PAW data, which differ from the ground state's."}, "notes": ["The gradients are for atoms at rest. Vzz is the tensor's principal value of largest size. A coupling is the size of eQVzz/h, for the isotope's tabulated quadrupole moment Q (Stone, IAEA, INDC(NDS)-0833, 2021).", "Spin–orbit coupling is left out, which can move the gradients at and beside Au. In our tests it moved some heavy elements' by next to nothing, and Bi's in Bi₂Se₃ by over half."], "caution": "Some of these results are doubtful; see the notes after them.", "values": {"sites": {"La": {"Vzz_1e21_V_per_m2": -5.45, "asymmetry": 0.71, "isotope": "139La", "quadrupole_coupling_size_MHz": 27.1, "highest_NQR_line_MHz": 5.5}, "Rh": {"Vzz_1e21_V_per_m2": -15.7, "asymmetry": 0.62}, "Au": {"Vzz_1e21_V_per_m2": -20.6, "asymmetry": 0.0, "Vzz_axis": "along c", "isotope": "197Au", "quadrupole_coupling_size_MHz": 272, "highest_NQR_line_MHz": 136}}}, "structure": {"cell": {"a": 9.289, "c": 8.838}, "sites": [["La", "16e", 0.0593, 0.1881, 0.3302], ["Rh", "8d", 0.3669, 0.25, 0.125], ["Au", "4a", 0, 0, 0]], "relaxed_in": "r²SCAN", "starting_structure": "a calculated one from the Alexandria database"}, "ground_state": {"method": "r²SCAN", "program": "dft", "energy_above_hull_meV_per_atom": 8, "magnetic_order": "none"}, "notes_on_the_results": {"notes": ["By Löwdin's projections in the DFT code, Au's d orbitals hold 9.58 electrons, and dxy + dx²−y² − (dxz + dyz)/2 − dz² is −0.03, with z along the axis of Vzz. These counts move charge from anions to cations, so they compare only between sites with like neighbours, and to about 0.03 electron. A positive imbalance makes Vzz more positive, but uneven p orbitals, which aren't counted, often outweigh it.", "The gradient at Au is less sure than the known error says. Those of linear gold(I) were 11 to 38% too small, and those of square-planar gold(III) up to 1.9 mm/s off, most of all where the measured one is near zero.", "At La and Rh, a coarser mesh of k-points may change the gradient by up to a quarter, or by 0.04 × 10²¹ V/m² where it is small."]}, "run_times": {"this_property": ["r²SCAN single point with electric field gradients (14 atoms, 8×8×8 k-mesh): 4.3 min on 4 vCPUs (Intel Xeon).", "r²SCAN single point with electric field gradients on a coarser k-mesh as a check (14 atoms, 256 k-points): 2.2 min on 4 vCPUs (Intel Xeon).", "r²SCAN single point (14 atoms, 256 k-points): 85 s on 4 vCPUs (AMD EPYC).", "Together these used 32 vCPU-minutes."]}}